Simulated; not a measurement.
{"formula": "TiFeRuIr", "space_group": "F-43m", "property": "Mössbauer parameters", "of": {"nucleus": "193Ir"}, "method": {"name": "r²SCAN", "program": "dft", "known_error": "In our tests its isomer shifts missed 7 measured ones by 0.12 mm/s on average, of a range of 2.5, but none was in an alloy."}, "notes": ["The parameters are for atoms at rest. They are calculated with harder PAW data than usual. Velocities are for the γ ray of 73 keV.", "The hyperfine field rests on the calculated magnetic order, leaves out its orbital and dipolar parts, which can be as large, and isn't given as a value. It has hardly been tested at this nucleus, and may be several times off.", "The isomer shift is against Ir metal, from the density at the nucleus by a straight line that is fitted to the measured shifts of 7 sites. So few sites make the known error itself unsure, and five of them are complex ions, which we calculated in salts of our own choice.", "The values leave out spin–orbit coupling.", "The remaining notes are on the crystal's structure and ground state.", "r²SCAN puts the magnetic metals Cr, Fe and Co too low in energy beside many of their compounds, so one that has been made can seem unstable, most of all where that element is among its competing phases.", "The magnetic orders were compared without spin–orbit coupling, which is strong on Ru, and can change which is lowest.", "r²SCAN can give a metal moments that are too large, or that the real one lacks, and can choose the wrong order."], "values": {"sites": {"Ir": {"isomer_shift_mm_per_s": 0.9, "quadrupole_splitting_mm_per_s": 0, "contact_hyperfine_field_T": null}}}, "structure": {"cell": {"a": 6.073}, "sites": [["Ti", "4a", 0, 0, 0], ["Fe", "4b", 0.5, 0.5, 0.5], ["Ru", "4c", 0.25, 0.25, 0.25], ["Ir", "4d", 0.75, 0.75, 0.75]], "relaxed_in": "r²SCAN", "starting_structure": "a calculated one from the Alexandria database"}, "ground_state": {"method": "r²SCAN", "program": "dft", "energy_above_hull_meV_per_atom": 4, "magnetic_order": "ferromagnetic"}, "notes_on_the_results": {"notes": ["At Ir the calculation gives a contact hyperfine field of −63.4 T, counted as positive along the crystal's net spin moment.", "By Löwdin's projections, Ir's d orbitals hold 8.04 electrons. These counts move charge from anions to cations, so they compare only between sites with like neighbours, and to about 0.03 electron."]}, "run_times": {"this_property": ["r²SCAN single point with electric field gradients (4 atoms, 26×26×26 k-mesh, spin-polarised, 800 eV cutoff): 62 s on 16 vCPUs (AMD EPYC).", "r²SCAN single point with electric field gradients (4 atoms, 19×19×19 k-mesh, spin-polarised, 800 eV cutoff): 2.4 min on 4 vCPUs (Intel Xeon).", "r²SCAN single point (4 atoms, 16×16×16 k-mesh, spin-polarised): 67 s on 4 vCPUs (Intel Xeon).", "Together these used 31 vCPU-minutes."]}}